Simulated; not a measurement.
{"formula": "Sc6Pd5Al", "space_group": "Cmmm", "property": "core-level shift in X-ray photoemission", "of": {"line": "Pd 3d", "reference": "palladium, in space group 225"}, "method": {"name": "r²SCAN without spin–orbit coupling, with a core electron lifted to the Fermi level on one atom in a supercell of 72 atoms, and the valence electrons relaxed (ΔSCF). Our own script subtracts the reference crystal's result", "program": "VASP 6.6.1", "known_error": "In our tests on 43 lines of metals it missed the measured shifts by 0.3 eV on average, and Pd's and Pt's in intermetallics were about 0.6 too high."}, "notes": ["The sites of Pd are numbered as the structure lists them, and a value without a site is the mean over its atoms.", "A positive shift is a higher binding energy than the reference's. The initial-state part is from the level's depth in the ground state, and the screening part is positive where the hole is screened less well than in the reference. Satellites, vibrations and surfaces are left out.", "The level's depth is from the crystal's own cell, and the screening part from two runs of the supercell with the same settings, with the hole and without. There the hole's atom is a species of its own, and the others may have softer PAW files.", "The reference was calculated at its measured structure."], "values": {"binding_energy_from_the_fermi_level_eV": 336.7, "binding_energy_shift_eV": 1.62, "initial_state_part_eV": 1.08, "screening_part_eV": 0.54, "binding_energy_from_the_fermi_level_by_site_eV": {"Pd1": 336.65, "Pd2": 336.72, "Pd3": 336.71}, "binding_energy_shift_by_site_eV": {"Pd1": 1.57, "Pd2": 1.64, "Pd3": 1.63}, "initial_state_part_by_site_eV": {"Pd1": 1.09, "Pd2": 1.1, "Pd3": 1.06}, "screening_part_by_site_eV": {"Pd1": 0.48, "Pd2": 0.54, "Pd3": 0.57}, "counted_from": "the Fermi level", "reference_counted_from": "the Fermi level"}, "structure": {"cell": {"a": 4.664, "b": 14.142, "c": 6.621}, "sites": [["Sc", "4k", 0, 0, 0.2388], ["Sc", "8n", 0, 0.3298, 0.251], ["Pd", "2b", 0.5, 0, 0], ["Pd", "4i", 0, 0.1705, 0], ["Pd", "4j", 0, 0.1479, 0.5], ["Al", "2c", 0.5, 0, 0.5]], "relaxed_in": "r²SCAN", "starting_structure": "a calculated one from the Alexandria database"}, "ground_state": {"method": "r²SCAN", "program": "our DFT code", "energy_above_hull_meV_per_atom": 16, "magnetic_order": "none"}, "repeats": [{"of": "a core-hole calculation", "report": ["Binding energies of Pd 3d5/2 by our DFT code in r²SCAN, with a hole in the same supercell and on the same scale: Pd1 336.62, Pd2 336.68, Pd3 336.67 eV. Their zero is corrected by VASP's finer mesh of k-points, so this doesn't check where that lies. Less VASP's initial-state estimate, they leave a mean screening shift of +0.50 eV. Whether the crystal is treated as a metal is taken from VASP.", "The second screening shift is our DFT code's whole shift less VASP's initial-state estimate, so it includes any difference between the codes' ground-state levels."], "run_times": {"this_calculation": ["Our DFT code, r²SCAN ΔSCF core-level binding energy from a ground state and a core-hole run, 4 runs: from 13 s (27 atoms, 4×4×4 k-mesh) to 5.8 min (72 atoms, 3×3×3 k-mesh) on 16 vCPUs (AMD EPYC), summing to 14 min."]}}], "run_times": {"this_property": ["Its runs, timed or not, include those on its reference."]}}